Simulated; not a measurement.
{"formula": "Ce3AuS6", "space_group": "Cmc2_1", "property": "Mössbauer parameters", "of": {"nucleus": "197Au"}, "method": {"name": "r²SCAN", "program": "dft", "known_error": "Those of linear gold(I) were 11 to 38% too small, and those of square-planar gold(III) up to 1.9 mm/s off, most of all where the measured one is near zero. These runs use the DFT code's usual PAW data, as the ground state did."}, "notes": ["The hyperfine field rests on the calculated magnetic order, leaves out its orbital and dipolar parts, which can be as large, and isn't given as a value. It has hardly been tested at this nucleus, and may be several times off.", "Spin–orbit coupling is left out, which can move the gradients at and beside Ce and Au. In our tests it moved some heavy elements' by next to nothing, and Bi's in Bi₂Se₃ by over half.", "The gradients are those of the magnetic state, whose order, uneven filling of the orbitals or slight distortion can give a site a gradient or an asymmetry that the structure's symmetry forbids.", "The line was fitted to shifts from −1.47 to +2.45 mm/s, so one outside that range may be further off.", "The remaining notes are on the crystal's structure and ground state.", "r²SCAN leaves the 4f electron of trivalent Ce at the Fermi level, which can make an insulator a metal. A partly filled 4f shell has several states in r²SCAN, and a calculation can end in one that is up to 0.1 eV per atom above the lowest.", "Beside the open 4f shell of trivalent Ce, Eu or Yb, the gap in r²SCAN usually opens at the 4f levels, and was 4 to 8 times too narrow in our tests on five oxides.", "r²SCAN can choose the wrong magnetic order, or give one to a crystal that really has none."], "caution": "The crystal's structure or ground state is in some doubt; see the notes after the results.", "values": {"sites": {"Au": {"isomer_shift_mm_per_s": null, "quadrupole_splitting_mm_per_s": -1.11, "Vzz_1e21_V_per_m2": -10.2, "asymmetry": 0.39, "Vzz_axis": "towards a neighbouring S", "contact_hyperfine_field_T": null}}}, "structure": {"cell": {"a": 10.839, "b": 13.347, "c": 6.603}, "sites": [["Ce", "4a", 0, 0.1083, 0], ["Ce", "8b", 0.1789, 0.3974, 0.0896], ["Au", "4a", 0, 0.2992, 0.6262], ["S", "4a", 0, 0.2732, 0.2633], ["S", "4a", 0, 0.4707, 0.7928], ["S", "8b", 0.1596, 0.0283, 0.2922], ["S", "8b", 0.1766, 0.2278, 0.831]], "relaxed_in": "r²SCAN", "starting_structure": "a calculated one from the Alexandria database"}, "ground_state": {"method": "r²SCAN", "program": "dft", "energy_above_hull_meV_per_atom": 70, "magnetic_order": "antiferromagnetic", "kind_of_order_is_decided_in_this_method": false}, "notes_on_the_results": {"notes": ["The parameters are for atoms at rest. Velocities are for the γ ray of 77.3 keV. The splitting has the sign of eQVzz, for the ground level's tabulated quadrupole moment Q of +547 mb (Stone, IAEA, INDC(NDS)-0833, 2021).", "At Au the isomer shift comes out as −1.93 mm/s.", "At Au the calculation gives a contact hyperfine field of size 1.8 T.", "By Löwdin's projections in the DFT code, Au's d orbitals hold 9.67 electrons, and dxy + dx²−y² − (dxz + dyz)/2 − dz² is +0.03, with z along the axis of Vzz. These counts move charge from anions to cations, so they compare only between sites with like neighbours, and to about 0.03 electron. A positive imbalance makes Vzz more positive, but uneven p orbitals, which aren't counted, often outweigh it.", "The isomer shift is against a source in Pt, from the density at the nucleus by a straight line that is fitted to the measured shifts of 12 sites. It misses those by nearly a fifth of their range, so the shift isn't given as a value.", "The remaining notes are on the crystal's structure and ground state.", "The magnetic order is undecided, since the lowest states are too close to rank with confidence."]}, "run_times": {"this_property": ["r²SCAN single point with electric field gradients (20 atoms, 90 k-points, spin-polarised): 7.1 min on 4 vCPUs (Intel Xeon).", "r²SCAN single point (20 atoms, 90 k-points, spin-polarised): 2.7 min on 16 vCPUs (AMD EPYC).", "Together these used 72 vCPU-minutes."]}}